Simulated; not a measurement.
{"material": "amorphous Hf₂La₂O₇ on Si₃Ge", "family": "amorphous insulators on silicon, germanium and other cubic channels", "design": {"channel": "Si3Ge", "host": "Hf", "guest": "La", "share": 0.5, "nitrogen": 0}, "what": "one periodic stack of amorphous Hf₂La₂O₇ and Si₃Ge(001), with two interfaces", "formula": "Hf20La20Ge24O86Si64", "method": "A stack is periodic, with two abrupt interfaces on Si₃Ge(001), and has no native oxide, interlayer, hydrogen or fixed charge. The insulator has just enough extra anions to take the electrons of the faces' cut bonds. The channel is an unstrained, ordered cell of eight atoms, and not a random alloy. The insulator was melted and quenched between the faces by the learned potential PET-MAD, with every mass set to 25 u, under restraints that keep the channel whole, its back bonds free of anions, the anions apart and the film unpolarised. Then r²SCAN relaxed it for up to about eight steps at one k-point, with the channel's inner planes held, and lined up the two sides by the potentials at their atoms. The insulator's edges are medians over 6 cells of the glass alone, which PET-MAD quenched and r²SCAN relaxed. They are from PBE0 with 1/ε∞ of exact exchange, in one snapshot of PET-MAD's zero-point and 300 K vibrations. The channel's edges are HSE06's at r²SCAN's lattice, with the valence edge raised as spin–orbit coupling raises r²SCAN's. The code is our DFT code, but for the channel's lattice and spin–orbit shift and the glass's ε∞, which are VASP's.", "check_against_measurements": {"summary": "This method failed its check, against internal photoemission from one group on 12 channels and photoemission from seven groups on silicon. Between channels, a change in the insulator's conduction edge over the channel's valence edge was 0.68 eV off (root mean square), where 0.5 was allowed and predicting no change gives 0.70. A change of insulator was 0.69 eV off for electrons, against 0.64, and 0.87 for holes, against 0.92. Without silica, both were about twice as far off as predicting no change. Against internal photoemission, the conduction edges of insulators other than silica lay 0.5 eV too low on silicon, on average, and 0.5 eV too high on germanium. Barriers for holes were 0.7 eV too high on average, and Al₂O₃'s and HfO₂'s on silicon 0.9 to 2.3 eV too high. Nine of the alloy channels weren't compared, SiGe among them. The channel's gap, which the barrier for electrons subtracts, is unchecked, as are the density, the permittivity and the bonds.", "properties": {}}, "caveats": ["The potential feels no long-range field, and it sets where the ions near the interface end up, and so the interface's dipole. Melting eight pairs again in r²SCAN moved their mean barriers by up to 0.7 eV, and the standard errors leave that out.", "A stack has a gap if r²SCAN gives it over 0.3 eV at its one k-point. The others are averaged in, and the mean is unsound if they are the majority.", "By our own rule, a cell is partly crystallised if its cations' strongest Bragg peak is over half a perfect crystal's. Glassy ones have 0.15 to 0.4 of it, and some lie between.", "The hybrid's gaps of these glasses can miss those of real films by about 2 eV either way. Silica's is 9.9 eV against a measured 8.9 (Afanas'ev and Stesmans, 2000)."], "against_photoemission": "This very pair wasn't compared. In the check's Al₂Hf₂O₇ on Si, the insulator's conduction edge over the channel's valence edge is 0.76 eV below one group's measured value, and the barrier for holes is 1.77 eV above one group's measured value. In the check's AlLaO₃ on Si, the insulator's conduction edge over the channel's valence edge is within 0.1 eV of one group's measured value, and the barrier for holes is 0.36 eV above what follows from that group's gap of the insulator. In the check's HfO₂ on Si, the insulator's conduction edge over the channel's valence edge is 0.65 eV below the median of 3 series of measurements (whose values span 0.1 eV), and the barrier for holes is 1.12 eV above the median of 6 series of measurements (whose values span 0.6 eV). In the check's Hf₀.₇Si₀.₃O₂ on Si, the insulator's conduction edge over the channel's valence edge is 0.37 eV below the median of 2 series of measurements (whose values span 0.5 eV), and the barrier for holes is 1.20 eV above the median of 2 series of measurements (whose values span 0.6 eV). In the check's Hf₀.₉Si₀.₁O₂ on Si, the insulator's conduction edge over the channel's valence edge is 0.25 eV below one group's measured value, and the barrier for holes is 0.63 eV above one group's measured value. In the check's LaLuO₃ on Si, the insulator's conduction edge over the channel's valence edge is 0.12 eV below one group's measured value, and the barrier for holes is 0.21 eV above what follows from that group's gap of the insulator. In the check's LaScO₃ on Si, the insulator's conduction edge over the channel's valence edge is 0.18 eV below one group's measured value, and the barrier for holes is within 0.1 eV of what follows from that group's gap of the insulator. This design may miss by another amount.", "this_stack": {"electron_barrier_ev": 2.112, "hole_barrier_ev": 2.741, "r2scan_gap_at_one_k_point_ev": 1.013}, "mean_of_all_stacks": {"electron_barrier_ev": 1.914, "hole_barrier_ev": 2.938, "percent_with_a_gap": 90.0}, "partly_crystallised": false, "strongest_bragg_peak_of_the_cations": 0.218, "mean_atom_of_the_channel_faces": {"bonds_to_insulator_anions": 2.0, "bonds_to_insulator_cations": 0.0, "bonds_along_the_face": 0.0, "share_with_under_four_bonds": 0.0}, "largest_force_left_ev_angstrom": 0.608, "quench_ps": 13.8, "structure_from_learned_potential": {"lattice_angstrom": [[10.99, 0.0, 0.0], [0.0, 10.99, 0.0], [0.0, 0.0, 31.574]], "sites_fractional": [["Si", 0.9989, 0.9655, 0.4368], ["Si", 0.2945, 0.271, 0.432], ["Si", 0.9944, 0.4863, 0.4341], ["Si", 0.3181, 0.7646, 0.4411], ["Si", 0.4938, 0.9899, 0.4419], ["Si", 0.7999, 0.2726, 0.4426], ["Si", 0.4972, 0.483, 0.4353], ["Si", 0.7934, 0.7569, 0.4359], ["Ge", 0.1331, 0.3691, 0.3936], ["Si", 0.3964, 0.125, 0.3921], ["Ge", 0.1449, 0.8554, 0.3975], ["Si", 0.3985, 0.6278, 0.3914], ["Ge", 0.6406, 0.364, 0.397], ["Si", 0.8933, 0.1233, 0.3968], ["Ge", 0.6344, 0.8706, 0.3989], ["Si", 0.8894, 0.6228, 0.3893], ["Si", 0.0042, 0.2482, 0.349], ["Ge", 0.2547, 0.0009, 0.3509], ["Si", 0.0088, 0.7515, 0.3481], ["Ge", 0.2551, 0.5061, 0.3495], ["Si", 0.5097, 0.2532, 0.3484], ["Ge", 0.7536, 0.0048, 0.3518], ["Si", 0.5112, 0.757, 0.3483], ["Ge", 0.7517, 0.501, 0.349], ["Si", 0.1236, 0.1264, 0.3046], ["Si", 0.3764, 0.3736, 0.3046], ["Si", 0.1236, 0.6264, 0.3046], ["Si", 0.3764, 0.8736, 0.3046], ["Si", 0.6236, 0.1264, 0.3046], ["Si", 0.8764, 0.3736, 0.3046], ["Si", 0.6236, 0.6264, 0.3046], ["Si", 0.8764, 0.8736, 0.3046], ["Si", 0.9986, 0.0014, 0.262], ["Si", 0.2514, 0.2486, 0.262], ["Si", 0.9986, 0.5014, 0.262], ["Si", 0.2514, 0.7486, 0.262], ["Si", 0.4986, 0.0014, 0.262], ["Si", 0.7514, 0.2486, 0.262], ["Si", 0.4986, 0.5014, 0.262], ["Si", 0.7514, 0.7486, 0.262], ["Ge", 0.1236, 0.3736, 0.2185], ["Si", 0.3764, 0.1264, 0.2185], ["Ge", 0.1236, 0.8736, 0.2185], ["Si", 0.3764, 0.6264, 0.2185], ["Ge", 0.6236, 0.3736, 0.2185], ["Si", 0.8764, 0.1264, 0.2185], ["Ge", 0.6236, 0.8736, 0.2185], ["Si", 0.8764, 0.6264, 0.2185], ["Si", 0.9986, 0.2486, 0.174], ["Ge", 0.2514, 0.0014, 0.174], ["Si", 0.9986, 0.7486, 0.174], ["Ge", 0.2514, 0.5014, 0.174], ["Si", 0.4986, 0.2486, 0.174], ["Ge", 0.7514, 0.0014, 0.174], ["Si", 0.4986, 0.7486, 0.174], ["Ge", 0.7514, 0.5014, 0.174], ["Si", 0.1236, 0.1264, 0.1305], ["Si", 0.3764, 0.3736, 0.1305], ["Si", 0.1236, 0.6264, 0.1305], ["Si", 0.3764, 0.8736, 0.1305], ["Si", 0.6236, 0.1264, 0.1305], ["Si", 0.8764, 0.3736, 0.1305], ["Si", 0.6236, 0.6264, 0.1305], ["Si", 0.8764, 0.8736, 0.1305], ["Si", 0.9966, 0.0019, 0.0876], ["Si", 0.2488, 0.2495, 0.0874], ["Si", 0.999, 0.4995, 0.0883], ["Si", 0.2521, 0.747, 0.088], ["Si", 0.4961, 0.9997, 0.0892], ["Si", 0.7496, 0.2497, 0.0891], ["Si", 0.4954, 0.5043, 0.0872], ["Si", 0.7475, 0.7513, 0.087], ["Ge", 0.116, 0.3671, 0.0435], ["Si", 0.3691, 0.1181, 0.0461], ["Ge", 0.1166, 0.866, 0.0464], ["Si", 0.3752, 0.6283, 0.0416], ["Ge", 0.6078, 0.3615, 0.047], ["Si", 0.8766, 0.1323, 0.045], ["Ge", 0.6062, 0.8672, 0.0436], ["Si", 0.8736, 0.6237, 0.0455], ["Si", 0.9714, 0.2711, 0.9971], ["Ge", 0.2502, 0.9834, 0.002], ["Si", 0.0183, 0.7239, 0.0016], ["Ge", 0.2307, 0.5103, 0.0008], ["Si", 0.5021, 0.2197, 0.0016], ["Ge", 0.7215, 0.0249, 0.0074], ["Si", 0.4598, 0.7707, 0.9928], ["Ge", 0.7522, 0.4751, 0.0064], ["La", 0.1479, 0.6513, 0.5258], ["O", 0.1809, 0.0407, 0.9571], ["Hf", 0.4142, 0.9715, 0.7614], ["O", 0.4363, 0.315, 0.7855], ["Hf", 0.7834, 0.7367, 0.541], ["O", 0.8013, 0.5049, 0.7554], ["O", 0.7259, 0.0142, 0.6741], ["Hf", 0.0766, 0.9905, 0.6521], ["O", 0.1434, 0.4319, 0.6047], ["O", 0.9119, 0.2449, 0.5907], ["O", 0.5399, 0.5249, 0.4826], ["O", 0.9942, 0.8075, 0.6427], ["La", 0.6465, 0.6873, 0.7362], ["La", 0.6958, 0.0159, 0.8216], ["La", 0.8494, 0.4469, 0.6846], ["La", 0.6684, 0.3611, 0.7909], ["Hf", 0.9521, 0.2802, 0.8743], ["O", 0.0553, 0.8431, 0.8781], ["Hf", 0.5572, 0.3618, 0.6603], ["O", 0.9813, 0.6144, 0.8512], ["O", 0.8271, 0.5989, 0.6298], ["O", 0.8284, 0.944, 0.8735], ["O", 0.3746, 0.9008, 0.4523], ["O", 0.3339, 0.6933, 0.4868], ["O", 0.957, 0.7819, 0.96], ["O", 0.1448, 0.0862, 0.5994], ["O", 0.9877, 0.9785, 0.792], ["O", 0.8046, 0.7984, 0.7975], ["O", 0.3548, 0.3359, 0.8625], ["O", 0.2838, 0.217, 0.4804], ["O", 0.1194, 0.6277, 0.9833], ["O", 0.5623, 0.8001, 0.5243], ["Hf", 0.5945, 0.9734, 0.5439], ["O", 0.7465, 0.7099, 0.8866], ["La", 0.5436, 0.6596, 0.8663], ["O", 0.3022, 0.1006, 0.8748], ["O", 0.2469, 0.904, 0.6491], ["O", 0.4334, 0.096, 0.7126], ["Hf", 0.3715, 0.3408, 0.5219], ["O", 0.6939, 0.5222, 0.9571], ["Hf", 0.4879, 0.6411, 0.5288], ["O", 0.8882, 0.3917, 0.4507], ["O", 0.0736, 0.3222, 0.7488], ["Hf", 0.6306, 0.6337, 0.6251], ["O", 0.6614, 0.5938, 0.5569], ["O", 0.7701, 0.916, 0.5273], ["O", 0.3364, 0.6016, 0.8612], ["O", 0.5922, 0.2008, 0.8475], ["O", 0.0499, 0.0038, 0.4834], ["O", 0.5321, 0.04, 0.4891], ["La", 0.9549, 0.1555, 0.7448], ["La", 0.892, 0.0894, 0.532], ["O", 0.0744, 0.2151, 0.5283], ["La", 0.709, 0.3704, 0.5506], ["O", 0.0219, 0.2252, 0.9524], ["O", 0.4355, 0.9685, 0.5826], ["O", 0.587, 0.4682, 0.8608], ["Hf", 0.6216, 0.1131, 0.714], ["Hf", 0.3192, 0.5043, 0.6181], ["O", 0.6072, 0.3056, 0.7196], ["O", 0.9523, 0.682, 0.5583], ["O", 0.5794, 0.1756, 0.6506], ["O", 0.2575, 0.4635, 0.9489], ["Hf", 0.803, 0.8595, 0.6537], ["Hf", 0.9404, 0.8385, 0.7531], ["O", 0.7357, 0.1489, 0.7655], ["O", 0.054, 0.7094, 0.765], ["O", 0.7686, 0.6872, 0.48], ["Hf", 0.3181, 0.8197, 0.5994], ["O", 0.5249, 0.7296, 0.9494], ["La", 0.2271, 0.6628, 0.7231], ["O", 0.5324, 0.2978, 0.5343], ["Hf", 0.4125, 0.1785, 0.8328], ["Hf", 0.8906, 0.7772, 0.8544], ["O", 0.509, 0.4784, 0.6117], ["Hf", 0.3777, 0.4721, 0.8162], ["La", 0.3613, 0.1192, 0.6368], ["O", 0.625, 0.7651, 0.6687], ["O", 0.8036, 0.2494, 0.9054], ["La", 0.2369, 0.2503, 0.9213], ["O", 0.4415, 0.273, 0.9594], ["O", 0.8255, 0.7683, 0.7097], ["O", 0.5944, 0.9481, 0.7489], ["O", 0.7216, 0.8016, 0.5989], ["O", 0.8543, 0.2294, 0.6848], ["O", 0.2967, 0.2469, 0.5685], ["O", 0.4783, 0.9919, 0.8211], ["La", 0.7424, 0.738, 0.9571], ["O", 0.1623, 0.1307, 0.6836], ["O", 0.3827, 0.3882, 0.4501], ["La", 0.1492, 0.5963, 0.8979], ["O", 0.2227, 0.8498, 0.5486], ["O", 0.0459, 0.1273, 0.8717], ["O", 0.7726, 0.2288, 0.4909], ["O", 0.3414, 0.5816, 0.6724], ["O", 0.0647, 0.5473, 0.4731], ["O", 0.4498, 0.6917, 0.5931], ["La", 0.2258, 0.0515, 0.5232], ["La", 0.9672, 0.9995, 0.9285], ["O", 0.903, 0.0143, 0.6226], ["O", 0.7755, 0.9551, 0.9614], ["O", 0.6178, 0.1373, 0.9855], ["O", 0.7164, 0.3466, 0.6245], ["O", 0.3234, 0.8226, 0.7569], ["O", 0.0868, 0.3985, 0.8828], ["O", 0.5156, 0.5815, 0.7924], ["O", 0.8878, 0.3219, 0.8178], ["O", 0.2433, 0.4962, 0.7753], ["O", 0.9796, 0.9635, 0.7066], ["Hf", 0.7774, 0.1595, 0.6309], ["O", 0.6385, 0.5274, 0.6805], ["La", 0.003, 0.4952, 0.7894], ["La", 0.1629, 0.9822, 0.8361], ["La", 0.6191, 0.3263, 0.9121], ["O", 0.8904, 0.8672, 0.4464], ["O", 0.0382, 0.5628, 0.6803], ["O", 0.6964, 0.1092, 0.5723], ["La", 0.271, 0.2769, 0.7317], ["Hf", 0.0951, 0.2622, 0.586], ["O", 0.2929, 0.1062, 0.7847], ["Hf", 0.012, 0.6396, 0.6247], ["O", 0.8701, 0.3748, 0.9894], ["O", 0.1997, 0.6636, 0.604], ["O", 0.3392, 0.5106, 0.5455], ["O", 0.3583, 0.8718, 0.9827], ["O", 0.3681, 0.3323, 0.6577]]}, "structure_after_r2scan": {"lattice_angstrom": [[10.99, 0.0, 0.0], [0.0, 10.99, 0.0], [0.0, 0.0, 31.574]], "sites_fractional": [["Si", 0.9845, 0.9727, 0.4352], ["Si", 0.2855, 0.2754, 0.4315], ["Si", 0.9889, 0.4857, 0.4306], ["Si", 0.3033, 0.7655, 0.4373], ["Si", 0.4849, 0.9888, 0.4417], ["Si", 0.7905, 0.2748, 0.441], ["Si", 0.4844, 0.4841, 0.4351], ["Si", 0.7842, 0.7589, 0.4339], ["Ge", 0.1286, 0.3691, 0.3912], ["Si", 0.3917, 0.1282, 0.393], ["Ge", 0.1341, 0.8616, 0.397], ["Si", 0.3915, 0.6283, 0.3898], ["Ge", 0.6309, 0.3662, 0.3972], ["Si", 0.8841, 0.1267, 0.3951], ["Ge", 0.626, 0.8716, 0.3983], ["Si", 0.8828, 0.6246, 0.3883], ["Si", 0.001, 0.247, 0.3477], ["Ge", 0.2537, 0.0016, 0.3506], ["Si", 0.0056, 0.7512, 0.3475], ["Ge", 0.2533, 0.5046, 0.3481], ["Si", 0.5067, 0.2518, 0.3481], ["Ge", 0.7503, 0.0031, 0.3508], ["Si", 0.5081, 0.7553, 0.3475], ["Ge", 0.7481, 0.4991, 0.3486], ["Si", 0.1236, 0.1264, 0.3046], ["Si", 0.3764, 0.3736, 0.3046], ["Si", 0.1236, 0.6264, 0.3046], ["Si", 0.3764, 0.8736, 0.3046], ["Si", 0.6236, 0.1264, 0.3046], ["Si", 0.8764, 0.3736, 0.3046], ["Si", 0.6236, 0.6264, 0.3046], ["Si", 0.8764, 0.8736, 0.3046], ["Si", 0.9986, 0.0014, 0.262], ["Si", 0.2514, 0.2486, 0.262], ["Si", 0.9986, 0.5014, 0.262], ["Si", 0.2514, 0.7486, 0.262], ["Si", 0.4986, 0.0014, 0.262], ["Si", 0.7514, 0.2486, 0.262], ["Si", 0.4986, 0.5014, 0.262], ["Si", 0.7514, 0.7486, 0.262], ["Ge", 0.1236, 0.3736, 0.2185], ["Si", 0.3764, 0.1264, 0.2185], ["Ge", 0.1236, 0.8736, 0.2185], ["Si", 0.3764, 0.6264, 0.2185], ["Ge", 0.6236, 0.3736, 0.2185], ["Si", 0.8764, 0.1264, 0.2185], ["Ge", 0.6236, 0.8736, 0.2185], ["Si", 0.8764, 0.6264, 0.2185], ["Si", 0.9986, 0.2486, 0.174], ["Ge", 0.2514, 0.0014, 0.174], ["Si", 0.9986, 0.7486, 0.174], ["Ge", 0.2514, 0.5014, 0.174], ["Si", 0.4986, 0.2486, 0.174], ["Ge", 0.7514, 0.0014, 0.174], ["Si", 0.4986, 0.7486, 0.174], ["Ge", 0.7514, 0.5014, 0.174], ["Si", 0.1236, 0.1264, 0.1305], ["Si", 0.3764, 0.3736, 0.1305], ["Si", 0.1236, 0.6264, 0.1305], ["Si", 0.3764, 0.8736, 0.1305], ["Si", 0.6236, 0.1264, 0.1305], ["Si", 0.8764, 0.3736, 0.1305], ["Si", 0.6236, 0.6264, 0.1305], ["Si", 0.8764, 0.8736, 0.1305], ["Si", 0.9945, 0.0045, 0.0873], ["Si", 0.2475, 0.2509, 0.0871], ["Si", 0.9984, 0.4998, 0.0872], ["Si", 0.249, 0.7504, 0.0872], ["Si", 0.4944, 0.0009, 0.0886], ["Si", 0.7466, 0.2527, 0.089], ["Si", 0.4947, 0.5053, 0.0864], ["Si", 0.7452, 0.7533, 0.087], ["Ge", 0.1158, 0.3668, 0.0413], ["Si", 0.369, 0.1219, 0.0452], ["Ge", 0.1127, 0.8703, 0.0446], ["Si", 0.3745, 0.6333, 0.0406], ["Ge", 0.6065, 0.3625, 0.0451], ["Si", 0.8723, 0.1361, 0.0446], ["Ge", 0.6051, 0.8689, 0.0423], ["Si", 0.8707, 0.6277, 0.0451], ["Si", 0.9619, 0.2759, 0.9958], ["Ge", 0.2478, 0.9898, 0.0013], ["Si", 0.0126, 0.727, 0.9998], ["Ge", 0.2303, 0.5166, 0.0003], ["Si", 0.5027, 0.2195, 0.9992], ["Ge", 0.7203, 0.0266, 0.0067], ["Si", 0.4556, 0.7785, 0.9913], ["Ge", 0.75, 0.4808, 0.006], ["La", 0.127, 0.6518, 0.5242], ["O", 0.1749, 0.0529, 0.9575], ["Hf", 0.3953, 0.0063, 0.7638], ["O", 0.421, 0.3481, 0.7879], ["Hf", 0.7539, 0.7429, 0.5391], ["O", 0.779, 0.5217, 0.7509], ["O", 0.6843, 0.0212, 0.6701], ["Hf", 0.0463, 0.0017, 0.6437], ["O", 0.1438, 0.4285, 0.6008], ["O", 0.8969, 0.2508, 0.5993], ["O", 0.5319, 0.534, 0.4807], ["O", 0.9658, 0.8266, 0.6428], ["La", 0.6369, 0.7027, 0.7356], ["La", 0.6745, 0.0413, 0.824], ["La", 0.8174, 0.4546, 0.6786], ["La", 0.6547, 0.3756, 0.7895], ["Hf", 0.9329, 0.3016, 0.873], ["O", 0.04, 0.8585, 0.8732], ["Hf", 0.5305, 0.3786, 0.6599], ["O", 0.9664, 0.6307, 0.8461], ["O", 0.7856, 0.6546, 0.6289], ["O", 0.8081, 0.9552, 0.871], ["O", 0.3655, 0.8985, 0.4483], ["O", 0.3143, 0.6924, 0.4826], ["O", 0.9574, 0.7737, 0.9548], ["O", 0.0793, 0.0535, 0.5823], ["O", 0.97, 0.994, 0.7886], ["O", 0.8011, 0.8073, 0.7918], ["O", 0.3489, 0.3638, 0.867], ["O", 0.2571, 0.2242, 0.4792], ["O", 0.116, 0.6308, 0.9837], ["O", 0.5463, 0.8004, 0.519], ["Hf", 0.5816, 0.9704, 0.5458], ["O", 0.724, 0.7243, 0.8813], ["La", 0.5111, 0.7131, 0.8664], ["O", 0.2735, 0.1296, 0.873], ["O", 0.2209, 0.9267, 0.6455], ["O", 0.4136, 0.1187, 0.7126], ["Hf", 0.317, 0.3415, 0.5267], ["O", 0.6845, 0.5321, 0.9577], ["Hf", 0.4627, 0.6464, 0.5253], ["O", 0.883, 0.3906, 0.4458], ["O", 0.0582, 0.3382, 0.7421], ["Hf", 0.5919, 0.651, 0.6235], ["O", 0.6341, 0.6002, 0.5567], ["O", 0.7581, 0.9234, 0.5261], ["O", 0.3114, 0.6349, 0.8627], ["O", 0.5745, 0.2297, 0.8465], ["O", 0.0279, 0.0171, 0.4818], ["O", 0.5205, 0.0358, 0.489], ["La", 0.9307, 0.1777, 0.7465], ["La", 0.8847, 0.0984, 0.5365], ["O", 0.0617, 0.2392, 0.5328], ["La", 0.6659, 0.3708, 0.5454], ["O", 0.0005, 0.2268, 0.9496], ["O", 0.4129, 0.9706, 0.5819], ["O", 0.5474, 0.5149, 0.8514], ["Hf", 0.6094, 0.1336, 0.7134], ["Hf", 0.2925, 0.5249, 0.6192], ["O", 0.5771, 0.3247, 0.7201], ["O", 0.9248, 0.686, 0.5567], ["O", 0.5541, 0.1956, 0.6493], ["O", 0.2566, 0.4781, 0.9473], ["Hf", 0.7633, 0.8685, 0.648], ["Hf", 0.9342, 0.8594, 0.7459], ["O", 0.7154, 0.1707, 0.7677], ["O", 0.0446, 0.7217, 0.7519], ["O", 0.759, 0.6926, 0.4787], ["Hf", 0.2915, 0.8288, 0.5978], ["O", 0.5165, 0.7401, 0.9461], ["La", 0.2512, 0.6905, 0.7353], ["O", 0.4836, 0.3112, 0.5313], ["Hf", 0.3927, 0.2094, 0.8345], ["Hf", 0.8719, 0.7927, 0.8497], ["O", 0.4774, 0.4918, 0.6115], ["Hf", 0.3677, 0.503, 0.8204], ["La", 0.3487, 0.1228, 0.637], ["O", 0.5897, 0.7804, 0.6682], ["O", 0.774, 0.3073, 0.8989], ["La", 0.2209, 0.269, 0.9244], ["O", 0.4395, 0.2769, 0.9577], ["O", 0.8016, 0.8064, 0.7071], ["O", 0.5743, 0.9744, 0.7512], ["O", 0.6638, 0.8307, 0.5924], ["O", 0.796, 0.2299, 0.6888], ["O", 0.277, 0.2248, 0.5728], ["O", 0.4568, 0.0208, 0.8239], ["La", 0.737, 0.7429, 0.9535], ["O", 0.1327, 0.1695, 0.6546], ["O", 0.3675, 0.3943, 0.4493], ["La", 0.1237, 0.6136, 0.8994], ["O", 0.2111, 0.8463, 0.5437], ["O", 0.0114, 0.1409, 0.8685], ["O", 0.7608, 0.2387, 0.4899], ["O", 0.3078, 0.618, 0.6718], ["O", 0.0568, 0.5462, 0.4701], ["O", 0.4199, 0.7008, 0.5902], ["La", 0.205, 0.0514, 0.5222], ["La", 0.9668, 0.0049, 0.9271], ["O", 0.8604, 0.0176, 0.6197], ["O", 0.7822, 0.9561, 0.9616], ["O", 0.6132, 0.1315, 0.9828], ["O", 0.6898, 0.3623, 0.6207], ["O", 0.275, 0.8794, 0.7661], ["O", 0.0701, 0.4133, 0.8855], ["O", 0.4589, 0.6401, 0.7842], ["O", 0.8821, 0.3394, 0.8134], ["O", 0.2251, 0.5107, 0.7781], ["O", 0.9812, 0.9983, 0.7049], ["Hf", 0.7459, 0.1697, 0.629], ["O", 0.6121, 0.5435, 0.6781], ["La", 0.9874, 0.5161, 0.7833], ["La", 0.1445, 0.0025, 0.8322], ["La", 0.5874, 0.3744, 0.9093], ["O", 0.8791, 0.8707, 0.4429], ["O", 0.9922, 0.5499, 0.6672], ["O", 0.6701, 0.1253, 0.5699], ["La", 0.2644, 0.3166, 0.7331], ["Hf", 0.0819, 0.2595, 0.594], ["O", 0.278, 0.145, 0.7846], ["Hf", 0.9781, 0.6643, 0.6207], ["O", 0.8727, 0.3896, 0.9871], ["O", 0.1659, 0.6758, 0.6026], ["O", 0.3111, 0.5205, 0.544], ["O", 0.3533, 0.8783, 0.9797], ["O", 0.3447, 0.3571, 0.6617]]}, "definitions": "The barrier for holes is the channel's valence edge less the insulator's, and that for electrons is the insulator's conduction edge less the channel's. By our own rule, the glass's valence edge passes over one filled level for every 20 anions, which in oxides usually puts it 0.2 to 0.7 eV under the highest, and with nitrogen can put it further. Its conduction edge passes over up to as many empty levels that are spread over fewer than ten atoms.", "run_times": ["r²SCAN and HSE06 on the channel's crystal in our DFT code (8 atoms): 120 s on 16 vCPUs (Intel Xeon).", "melt, quench and vibrations of the glass with PET-MAD, 6 runs (99 atoms): 818 to 2,254 s each on 4 vCPUs (AMD EPYC, Intel Xeon).", "r²SCAN relaxation of the glass in our DFT code, 6 runs (99 atoms): 129 to 934 s each on 16 vCPUs (AMD EPYC, Intel Xeon).", "levels of the glass in our DFT code, once with HSE06 and twice with dielectric-dependent PBE0, 6 runs (99 atoms): 466 to 1,230 s each on 16 vCPUs (AMD EPYC, Intel Xeon).", "melt and quench of the insulator on the channel with PET-MAD, 10 runs (214 atoms): 707 to 1,330 s each on 16 vCPUs (AMD EPYC, Intel Xeon).", "r²SCAN relaxation of the stack in our DFT code, 10 runs (214 atoms): 300 to 635 s each on 16 vCPUs (AMD EPYC, Intel Xeon)."]}